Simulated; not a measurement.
{"material": "amorphous Al₁₄Ta₉Te₇₇ oxide", "family": "optical oxide films and glasses", "design": {"base": "Te", "second": "Ta", "second_percent": 9, "third": "Al", "third_percent": 14, "fourth": null, "fourth_percent": 0}, "nominal_atomic_percent": {"Al": 4.71, "O": 66.39, "Ta": 3.03, "Te": 25.88}, "method": "One cell of this glass, which learned potentials quenched from the melt and DFT then relaxed. One cell's values scatter about the glass's. Springs kept the hot anions from pairing. So fast a quench leaves more disorder than a real glass has, and the composition may really crystallise or unmix. VASP then calculated the cells in r²SCAN+rVV10 at one k-point, without spin. A cell counts as relaxed if no force is over 0.15 eV/Å. A learned potential proposes how the ions follow a strain or a field, and directions in which it slides are pinned. That can leave one cell's modulus a fifth too high. The moduli are Voigt's averages, an upper bound. Neighbours are counted within 1.32 times the cation's usual distance to its three nearest anions, and their means are over the cations. The mean bond length averages each kind of bond's median. The formation energy is from the elements' crystals and molecules, whose runs had their own cutoff and k-meshes, with no correction. The electrons' responses are plain r²SCAN's. The spectrum is of independent electrons on a finer mesh, with the empty bands raised by HSE06's shift. Tauc's line is fitted where α is 30,000 to 200,000 per cm, and no gap is given where it ends well below the cells' lowest transitions. The index is at 633 nm, from ε∞ in a finite field, with that spectrum's dispersion.", "check_against_measurements": {"summary": "Against measurements on dense films and bulk glasses of oxides and oxynitrides, this method's mean error, and its root-mean-square error in a change, were: density 1% low and 5% (45 cases); Young's modulus 18% low and 21% (29 cases); index 1% high and 3% (34 cases); dielectric constant κ 3% low and 37% (76 cases); Tauc gap 13% low and 23% (31 cases, and 1 with no value). Over amorphous materials of all sorts, they were 1% high and 2% for 50 bond lengths, and 1% high and 13% for 53 coordination numbers. No formation energy or thermal conductivity was compared.", "properties": {"density": {"bar": "met", "least_change_taken_as_resolved": "12%"}, "Young's modulus": {"bar": "missed, with an error in a change of 21% (23% among films), against a bar of 11% and 64% for predicting no change", "least_change_taken_as_resolved": "26%"}, "refractive index": {"bar": "missed, with an error in a change of 4.1% among films, against a bar of 3.5% and 19% for predicting no change", "least_change_taken_as_resolved": "7%"}, "dielectric constant κ": {"bar": "missed, with an error in a change of 37% (45% among films), against a bar of 15% and 90% for predicting no change", "least_change_taken_as_resolved": "57%"}, "Tauc gap": {"bar": "missed, with an error in a change of 23%, against a bar of 9% and 39% for predicting no change", "least_change_taken_as_resolved": "26%"}, "mean bond length": {"bar": "missed, with an error in a change of 2.7% among films, against a bar of 2% and 22% for predicting no change", "least_change_taken_as_resolved": "4%"}, "mean coordination number": {"bar": "missed, with an error in a change of 13% (15% among films), against a bar of 10% and 69% for predicting no change", "least_change_taken_as_resolved": "17%"}}}, "atoms_in_the_cell": {"Al": 3, "O": 64, "Ta": 3, "Te": 26}, "density_g_per_cm3": 5.566, "youngs_modulus_gpa": 39.803, "mean_coordination": 4.125, "mean_bond_length_angstrom": 1.933, "formation_energy_ev_per_atom": -1.46, "bulk_modulus_gpa": 31.569, "shear_modulus_gpa": 15.429, "failures": [], "structure_from_the_learned_potential": {"cubic_cell_side_angstrom": 11.247, "positions_angstrom": {"Al": [[10.0, 4.849, 0.955], [8.464, 7.907, 7.833], [4.59, 5.999, 4.392]], "O": [[0.065, 1.85, 10.61], [6.233, 1.421, 10.87], [5.774, 3.709, 1.192], [8.548, 6.914, 6.355], [1.406, 4.186, 9.603], [2.507, 2.474, 5.482], [3.63, 6.177, 2.747], [1.986, 4.091, 3.498], [5.998, 6.116, 3.146], [4.603, 1.252, 1.748], [0.152, 7.124, 5.185], [6.967, 10.225, 4.673], [4.717, 0.935, 4.385], [0.889, 1.739, 3.131], [1.959, 10.802, 3.175], [3.133, 3.89, 1.048], [2.375, 8.76, 5.023], [0.221, 0.034, 1.028], [0.001, 0.039, 5.225], [4.534, 3.07, 9.819], [10.021, 6.541, 1.524], [1.897, 2.294, 7.949], [2.023, 6.412, 0.306], [9.276, 4.649, 7.97], [8.283, 1.522, 5.836], [4.763, 6.495, 10.978], [2.746, 1.506, 0.051], [3.973, 0.589, 8.826], [4.216, 9.756, 3.038], [0.273, 9.01, 2.574], [4.645, 3.974, 4.226], [5.007, 7.848, 4.732], [8.122, 4.305, 5.449], [2.6, 9.982, 0.604], [8.52, 3.968, 1.133], [10.357, 0.387, 7.867], [9.322, 8.699, 3.881], [5.673, 5.635, 5.838], [10.307, 7.779, 8.111], [1.192, 8.354, 9.721], [8.74, 9.684, 7.337], [3.02, 6.037, 5.36], [8.173, 6.769, 9.243], [1.632, 10.855, 7.604], [9.479, 5.883, 3.991], [9.534, 2.423, 3.318], [7.132, 6.052, 1.003], [0.085, 4.123, 1.875], [6.157, 10.845, 7.694], [6.659, 8.145, 7.664], [1.143, 5.169, 7.05], [6.87, 8.531, 0.025], [4.041, 8.878, 7.277], [1.024, 6.518, 2.875], [7.058, 8.543, 2.538], [6.547, 4.325, 8.015], [8.22, 11.083, 9.808], [4.55, 2.442, 7.144], [3.019, 6.259, 8.794], [10.269, 4.54, 10.487], [8.267, 10.8, 1.176], [8.68, 2.446, 9.517], [9.734, 9.042, 10.448], [7.01, 1.681, 3.247]], "Ta": [[2.23, 5.365, 1.977], [4.357, 2.636, 0.444], [10.585, 7.273, 3.223]], "Te": [[3.116, 7.363, 10.3], [7.085, 4.527, 2.311], [3.409, 2.592, 3.816], [7.458, 8.41, 4.417], [2.538, 4.335, 8.089], [5.465, 9.275, 8.493], [7.941, 4.895, 9.301], [8.369, 0.229, 7.844], [0.03, 10.272, 6.821], [5.733, 7.331, 1.367], [8.551, 0.938, 4.119], [1.744, 7.035, 6.248], [2.476, 9.141, 2.304], [5.492, 1.767, 8.73], [8.168, 1.323, 11.058], [2.998, 1.094, 6.965], [9.592, 5.426, 5.966], [1.45, 0.266, 10.831], [4.141, 9.4, 5.292], [5.651, 0.16, 2.909], [8.549, 8.976, 0.857], [6.332, 3.936, 6.081], [0.034, 3.337, 3.634], [10.915, 3.153, 9.306], [10.787, 7.497, 9.896], [0.078, 11.085, 2.981]]}}, "structure_relaxed_by_dft": {"cubic_cell_side_angstrom": 11.4, "positions_angstrom": {"Al": [[10.177, 4.925, 1.011], [8.598, 7.979, 7.914], [4.64, 6.057, 4.415]], "O": [[0.296, 1.913, 10.788], [6.184, 1.383, 10.932], [5.945, 3.791, 1.029], [8.802, 7.052, 6.405], [1.49, 4.272, 9.691], [2.541, 2.519, 5.508], [3.652, 6.244, 2.793], [2.015, 4.095, 3.518], [6.028, 6.165, 3.118], [4.876, 1.433, 1.853], [0.223, 7.22, 5.229], [7.129, 10.316, 4.73], [4.836, 0.993, 4.474], [0.839, 1.743, 3.153], [1.937, 10.936, 3.268], [3.27, 3.924, 1.128], [2.461, 8.86, 5.095], [0.308, 0.019, 1.059], [11.312, 0.037, 5.271], [4.551, 3.102, 9.939], [10.188, 6.623, 1.589], [1.919, 2.452, 7.974], [2.047, 6.366, 0.315], [9.421, 4.715, 8.074], [8.324, 1.674, 5.888], [4.767, 6.591, 11.2], [2.9, 1.463, 0.176], [3.929, 0.658, 8.882], [4.212, 9.903, 3.136], [0.268, 9.133, 2.675], [4.656, 4.015, 4.228], [5.075, 7.914, 4.738], [8.2, 4.494, 5.511], [2.689, 10.162, 0.7], [8.659, 4.117, 1.164], [10.357, 0.436, 7.899], [9.43, 8.748, 3.906], [5.72, 5.67, 5.861], [10.424, 7.895, 8.301], [1.111, 8.448, 10.031], [8.835, 9.785, 7.525], [3.064, 6.134, 5.402], [8.207, 6.813, 9.274], [1.533, 11.199, 7.672], [9.702, 5.95, 4.072], [9.651, 2.524, 3.415], [7.202, 6.169, 1.004], [0.075, 4.162, 1.955], [6.218, 10.84, 8.011], [6.788, 8.189, 7.618], [1.213, 5.277, 7.143], [6.946, 8.63, 0.07], [4.14, 8.911, 7.303], [1.058, 6.59, 2.879], [7.129, 8.622, 2.596], [6.658, 4.368, 8.049], [8.317, 11.247, 9.925], [4.558, 2.51, 7.232], [3.048, 6.336, 8.988], [10.521, 4.524, 10.718], [8.297, 10.928, 1.121], [8.614, 2.451, 9.645], [9.748, 9.115, 10.615], [7.169, 1.647, 3.282]], "Ta": [[2.271, 5.401, 2.023], [4.467, 2.672, 0.441], [10.779, 7.365, 3.271]], "Te": [[3.114, 7.398, 10.522], [7.154, 4.612, 2.244], [3.441, 2.628, 3.848], [7.584, 8.507, 4.452], [2.604, 4.455, 8.148], [5.549, 9.166, 8.556], [8.049, 4.935, 9.335], [8.374, 0.153, 7.978], [11.368, 10.517, 6.918], [5.807, 7.441, 1.398], [8.722, 1.027, 4.239], [1.807, 7.16, 6.28], [2.524, 9.303, 2.387], [5.452, 1.797, 8.826], [8.121, 1.357, 11.131], [2.994, 1.19, 7.021], [9.742, 5.507, 6.02], [1.583, 0.259, 11.064], [4.25, 9.472, 5.314], [5.779, 0.243, 3.02], [8.616, 9.111, 0.893], [6.446, 4.009, 6.126], [0.045, 3.352, 3.688], [11.228, 3.221, 9.532], [10.856, 7.611, 10.088], [0.073, 11.215, 3.005]]}}, "run_times": ["melt and quench on the learned potential PET-MAD-S 1.6 (with VASP's single points, to correct its pressure), 6 runs (96 to 101 atoms): 7,585 to 8,100 s each on 4 vCPUs (AMD EPYC).", "r²SCAN+rVV10 relaxation in VASP, 6 runs (96 to 101 atoms): 400 to 1,027 s each on 16 vCPUs (AMD EPYC, Intel Xeon).", "r²SCAN response to a field in VASP, 4 runs (101 atoms): 1,446 to 1,807 s each on 16 vCPUs (AMD EPYC, Intel Xeon).", "r²SCAN+rVV10 force constants in VASP, 4 runs (101 atoms): 623 to 849 s each on 16 vCPUs (AMD EPYC, Intel Xeon).", "r²SCAN+rVV10 elastic constants in VASP, 6 runs (96 to 101 atoms): 852 to 4,901 s each on 16 vCPUs (AMD EPYC).", "HSE06 levels in VASP, 4 runs (101 atoms): 234 to 732 s each on 16 vCPUs (AMD EPYC).", "r²SCAN optical spectrum in VASP, 4 runs (101 atoms): 400 to 1,090 s each on 16 vCPUs (AMD EPYC, Intel Xeon)."]}